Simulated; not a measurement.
{"formula": "BaZnPF", "space_group": "P4/nmm", "property": "spin–orbit splittings at the band edges", "method": {"name": "r²SCAN with spin–orbit coupling", "program": "dft", "known_error": "In our tests on 11 semiconductors with no atom heavier than tellurium, r²SCAN's split-off energies were typically 5% under the measured ones (in Carrier and Wei, arXiv:cond-mat/0403409), while its gaps are usually too narrow, and its spin splittings have had only one test against measurement (Sakano et al., arXiv:1205.3005)."}, "notes": ["The bands, and so the gap, were made self-consistent with spin–orbit coupling, with no atom moved.", "The crystal has an inversion, which with time reversal keeps every level twofold, so no band's spins are split."], "values": {"r²SCAN_gap_without_the_coupling_eV": 0.72, "r²SCAN_gap_with_the_coupling_eV": 0.7, "valence_top_at": "Γ", "conduction_bottom_at": "Γ", "valence_spin_splitting_meV": 0, "valence_spin_splitting_coefficient_α_eV_Å": 0, "conduction_spin_splitting_meV": 0, "conduction_spin_splitting_coefficient_α_eV_Å": 0}, "structure": {"origin_choice": 2, "cell": {"a": 4.142, "c": 9.497}, "sites": [["Ba", "2c", 0.25, 0.25, 0.3312], ["Zn", "2a", 0.75, 0.25, 0], ["P", "2c", 0.25, 0.25, 0.8532], ["F", "2b", 0.75, 0.25, 0.5]], "relaxed_in": "r²SCAN", "starting_structure": "a measured one from the Crystallography Open Database"}, "ground_state": {"method": "r²SCAN", "program": "dft", "energy_above_hull_meV_per_atom": 0, "magnetic_order": "none"}, "notes_on_the_results": {"notes": ["Without the coupling, neither edge is a threefold level that lies clear of the other bands, so no split-off energy is given.", "The remaining notes are on the crystal's structure and ground state.", "At its size, the gap in r²SCAN is typically 20 to 40% too narrow, by our tests, and can be under half the real one."]}, "run_times": {"this_property": ["r²SCAN+SOC single point with band energies (8 atoms, 100 k-points, with a search for the band edges): 43 s on 16 vCPUs (AMD EPYC)."]}}